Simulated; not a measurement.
{"material": "amorphous SiO₂/largely crystalline HfO₂ with an oxide layer of 75% Po and 25% Lu", "family": "dipole layers between amorphous silica and largely crystalline hafnia", "design": {"dopant": "Lu", "codopant": "Po", "share": 75}, "added_cations_1e14_per_cm2": {"Lu": 1.81, "Po": 5.44}, "method": "Learned potentials made this structure. NEP89 quenched the two films, and PET-MAD relaxed them, and then, with every mass set to 25 u, melted the middle of the stack at 5000 K, held it at 3200 K for 4.5 ps, cooled it to 1400 K in 9 ps and then to 100 K, and relaxed it. r²SCAN at 500 eV (PAW, Γ point, dipole correction) then relaxed it for up to 12 steps, towards 0.12 eV/Å. Atoms tagged 0 stayed where the potentials put them, and those tagged 2 moved as one body. The undoped stacks' and crystalline oxides' values were calculated beforehand in the DFT code, with the same PAW files. A threshold shift is the vacuum step of a blank, which is the same stack with a layer of HfO₂, less this stack's.", "check_against_measurements": "This method missed its check: for six elements, differences between mean shifts were 0.32 V off, where 0.25 was allowed and predicting no change gives 0.44. That supports a large change's direction, and not its size. The other quantities are unchecked. No measured shift was compared for Lu. No measured shift was compared for Po.", "limits": "There is no silicon channel, gate metal or fixed charge, and the layer was put at the interface by hand. The potentials have no explicit long-range electrostatics. PET-MAD's energies favour large dipoles more than r²SCAN's do, so it probably exaggerates differences between layers. The slab's free faces can set its gap. The melt's height is fixed by an assumed volume for each oxide, which the added thickness mostly repeats.", "note": "This is one small glass. Its step scatters from glass to glass by 0.6 to 1.2 V, depending on the layer, so only the mean of many is a prediction. A state's shares are as the DFT code divides it among the atoms, and another division would give other shares.", "zero_of_the_shifts": "The blank only adds HfO₂ to HfO₂, which should shift nothing, yet its vacuum step lies 0.26 ± 0.05 V from that of the stack with no layer, for an unknown cause. So the zero of these shifts is unsure by about that much, and those from the blank were mostly more negative than the measured ones.", "threshold_shift_of_all_cells_V": {"mean": -0.796, "standard_error": 0.071, "cells": 125, "mean_from_the_stack_with_no_layer": -0.527}, "r2SCAN": {"vacuum_step_hafnia_less_silica_eV": -0.338, "slab_gap_eV": 2.635, "highest_filled_state_shares": {"Si": 0.0, "O": 0.9, "Hf": 0.04, "Po": 0.04, "Lu": 0.03}, "lowest_empty_state_shares": {"Si": 0.04, "O": 0.48, "Hf": 0.01, "Po": 0.47, "Lu": 0.0}, "threshold_shift_V": -1.034, "largest_force_left_eV_per_angstrom": 0.142, "dopants": {"Lu": {"effective_coordination_number": 5.51, "oxygen_bond_angstrom": 2.235, "share_of_its_oxygens_on_Si": 0.17, "share_of_its_oxygens_on_Hf": 0.67}, "Po": {"effective_coordination_number": 4.04, "oxygen_bond_angstrom": 2.095, "share_of_its_oxygens_on_Si": 0.64, "share_of_its_oxygens_on_Hf": 0.32}}, "Si_O_Si_bridges": 38, "oxygens_on_one_Si": 20, "O_O_bonds": 0}, "structure_from_the_learned_potentials": {"cell_angstrom": [10.5, 10.5, 30.0], "elements": "Si Si Si O Si O Si O O O O Si Si Si Si O O Si O Si Si O O Si O Si O O Si O O Si O Si O Si Si O Si Si Si O O O O O O O O Si O O O O Si O O O O O O O O O O O O O O O O O O Hf Hf O O O O O O O O O Hf O O O O O O O O Hf O O O Hf O Hf O O Hf O Hf Hf Hf O O O Hf O O Hf Hf O O Hf O O Hf Hf O O O Hf Hf O O Hf Hf O Hf O O O O Hf Hf O O Hf O O Po O O O O Lu O O O O Po O Po O O O Po O Lu O Po Po O", "tags": "10111100011101110101110110100110100001000111000001010100100100000101011121111211211122212221211122121122112222222211222211212111121121211212122111111111111111111111111", "positions_angstrom": [[2.972, 0.565, 15.035], [4.583, 10.281, 6.412], [5.816, 6.806, 11.442], [3.479, 4.609, 14.736], [8.503, 8.18, 12.213], [8.335, 4.267, 10.348], [7.96, 3.932, 8.798], [3.571, 0.845, 5.654], [2.392, 4.998, 7.916], [2.813, 0.886, 10.106], [5.876, 7.117, 9.873], [9.527, 6.955, 14.969], [2.43, 1.911, 6.171], [4.214, 8.538, 16.24], [5.117, 2.272, 10.83], [4.131, 3.091, 11.805], [4.439, 0.126, 8.015], [2.876, 6.608, 11.644], [9.932, 1.533, 7.671], [7.248, 4.174, 11.552], [9.27, 0.63, 11.64], [6.402, 1.605, 16.999], [4.771, 2.489, 9.193], [0.24, 1.071, 15.627], [5.218, 0.65, 11.217], [3.667, 1.329, 8.817], [3.103, 6.438, 10.039], [2.744, 3.464, 5.743], [8.448, 7.494, 6.969], [10.458, 5.623, 14.647], [6.592, 2.746, 11.191], [3.612, 7.319, 6.7], [4.126, 9.947, 15.407], [7.721, 10.218, 6.231], [0.664, 5.128, 6.051], [2.115, 6.365, 8.748], [6.062, 6.389, 8.438], [2.376, 5.226, 12.323], [2.249, 4.91, 6.292], [8.604, 1.15, 8.524], [9.87, 1.815, 6.067], [4.375, 7.166, 12.11], [0.603, 9.085, 9.751], [9.227, 7.556, 10.908], [9.361, 3.34, 5.73], [0.924, 1.578, 5.602], [7.606, 2.42, 8.34], [9.434, 7.773, 8.247], [8.337, 8.736, 5.929], [10.214, 7.705, 9.627], [4.711, 6.505, 7.578], [0.371, 0.374, 11.924], [7.852, 10.403, 7.844], [6.925, 7.708, 12.24], [9.651, 4.77, 6.473], [9.295, 4.494, 8.046], [0.661, 6.411, 9.452], [6.132, 10.405, 5.886], [3.072, 6.178, 5.643], [7.904, 4.484, 12.966], [4.128, 8.732, 6.113], [7.008, 7.414, 7.663], [8.808, 6.131, 6.139], [6.715, 4.896, 8.428], [2.352, 7.602, 7.709], [9.267, 0.372, 15.517], [8.712, 0.802, 5.488], [1.501, 10.491, 15.376], [2.51, 1.845, 7.798], [8.975, 0.884, 10.069], [3.297, 0.56, 13.365], [1.809, 7.739, 12.074], [8.7, 1.64, 24.439], [3.286, 6.926, 20.431], [7.578, 1.432, 15.517], [2.722, 8.19, 16.81], [9.89, 10.348, 18.816], [8.67, 3.391, 22.485], [9.901, 5.139, 20.752], [6.334, 0.953, 14.009], [1.015, 8.626, 24.512], [4.538, 8.672, 20.873], [7.308, 8.491, 20.578], [1.971, 0.091, 18.612], [4.824, 5.129, 22.969], [8.704, 8.633, 24.448], [8.667, 10.38, 22.493], [2.104, 5.258, 20.237], [5.944, 3.382, 22.672], [3.454, 1.633, 24.451], [8.673, 6.891, 22.483], [4.577, 1.658, 20.782], [0.7, 6.885, 22.683], [3.225, 3.273, 20.339], [5.592, 8.599, 17.112], [4.518, 3.302, 18.769], [3.456, 8.624, 24.439], [7.414, 6.882, 24.065], [2.11, 8.436, 19.951], [10.08, 5.137, 22.97], [7.391, 5.253, 20.544], [0.404, 1.762, 17.031], [7.408, 3.386, 24.065], [3.421, 6.862, 22.491], [5.844, 8.69, 19.214], [3.146, 10.39, 20.259], [10.08, 8.632, 22.982], [3.414, 10.386, 22.494], [3.415, 3.373, 22.485], [3.454, 5.12, 24.445], [10.081, 1.634, 22.977], [1.013, 1.635, 24.507], [1.011, 5.134, 24.503], [7.412, 10.384, 24.073], [6.006, 1.526, 19.023], [7.076, 6.828, 18.459], [0.692, 3.384, 22.686], [2.165, 10.38, 24.082], [6.265, 8.63, 24.497], [0.693, 10.382, 22.699], [8.625, 6.965, 20.316], [5.87, 5.063, 19.183], [6.259, 5.133, 24.494], [8.092, 6.668, 15.626], [8.701, 5.141, 24.436], [6.349, 6.693, 16.544], [8.392, 3.34, 20.398], [7.003, 3.39, 18.927], [9.838, 1.584, 20.818], [2.164, 6.876, 24.076], [8.568, 10.306, 20.35], [0.154, 7.71, 15.947], [4.823, 1.634, 22.975], [9.793, 8.637, 20.919], [6.261, 1.639, 24.498], [5.466, 5.032, 17.048], [7.133, 10.272, 18.863], [4.832, 8.628, 22.972], [0.594, 1.553, 19.028], [5.939, 10.383, 22.688], [4.623, 10.376, 18.917], [2.164, 3.38, 24.074], [5.946, 6.878, 22.674], [4.61, 6.873, 18.989], [1.892, 9.774, 11.168], [2.031, 1.633, 20.601], [7.346, 1.564, 20.582], [1.974, 3.273, 18.612], [9.762, 3.289, 18.908], [3.546, 3.752, 16.875], [8.477, 3.132, 15.155], [3.3, 2.046, 15.524], [4.674, 7.282, 15.316], [10.022, 7.04, 18.807], [5.204, 10.198, 13.01], [9.252, 7.772, 13.574], [0.506, 5.008, 18.879], [2.088, 5.421, 16.908], [8.425, 9.802, 12.098], [0.564, 2.15, 14.435], [1.968, 6.636, 15.345], [4.583, 5.014, 20.832], [0.782, 8.816, 18.269], [8.853, 1.868, 12.565], [9.668, 3.546, 13.594], [2.765, 3.444, 13.292], [6.025, 5.227, 11.524]]}, "structure_after_r2SCAN": {"cell_angstrom": [10.5, 10.5, 30.0], "elements": "Si Si Si O Si O Si O O O O Si Si Si Si O O Si O Si Si O O Si O Si O O Si O O Si O Si O Si Si O Si Si Si O O O O O O O O Si O O O O Si O O O O O O O O O O O O O O O O O O Hf Hf O O O O O O O O O Hf O O O O O O O O Hf O O O Hf O Hf O O Hf O Hf Hf Hf O O O Hf O O Hf Hf O O Hf O O Hf Hf O O O Hf Hf O O Hf Hf O Hf O O O O Hf Hf O O Hf O O Po O O O O Lu O O O O Po O Po O O O Po O Lu O Po Po O", "tags": "10111100011101110101110110100110100001000111000001010100100100000101011121111211211122212221211122121122112222222211222211212111121121211212122111111111111111111111111", "positions_angstrom": [[3.272, 0.284, 14.68], [4.583, 10.281, 6.412], [5.857, 6.692, 11.446], [3.688, 4.415, 14.619], [8.57, 8.057, 12.2], [8.359, 4.282, 10.338], [7.96, 3.932, 8.798], [3.571, 0.845, 5.654], [2.392, 4.998, 7.916], [2.87, 0.799, 10.108], [5.923, 7.084, 9.892], [9.767, 6.757, 14.811], [2.43, 1.911, 6.171], [4.448, 8.333, 16.161], [5.239, 2.161, 10.771], [4.293, 2.792, 11.898], [4.439, 0.126, 8.015], [2.936, 6.575, 11.627], [9.932, 1.533, 7.671], [7.272, 4.126, 11.54], [9.193, 0.55, 11.665], [6.806, 1.243, 16.741], [4.771, 2.489, 9.193], [0.57, 0.955, 15.344], [5.461, 0.522, 10.942], [3.667, 1.329, 8.817], [3.128, 6.452, 10.012], [2.744, 3.464, 5.743], [8.448, 7.494, 6.969], [10.533, 5.37, 14.36], [6.702, 2.68, 11.133], [3.612, 7.319, 6.7], [4.313, 9.741, 15.369], [7.721, 10.218, 6.231], [0.664, 5.128, 6.051], [2.115, 6.365, 8.748], [6.062, 6.389, 8.438], [2.518, 5.165, 12.282], [2.249, 4.91, 6.292], [8.604, 1.15, 8.524], [9.87, 1.815, 6.067], [4.44, 7.137, 12.093], [0.65, 9.038, 9.727], [9.264, 7.501, 10.867], [9.361, 3.34, 5.73], [0.924, 1.578, 5.602], [7.606, 2.42, 8.34], [9.434, 7.773, 8.247], [8.337, 8.736, 5.929], [10.245, 7.686, 9.601], [4.711, 6.505, 7.578], [0.278, 0.254, 11.943], [7.852, 10.403, 7.844], [7.026, 7.492, 12.269], [9.651, 4.77, 6.473], [9.295, 4.494, 8.046], [0.664, 6.374, 9.439], [6.132, 10.405, 5.886], [3.072, 6.178, 5.643], [7.937, 4.471, 12.934], [4.128, 8.732, 6.113], [7.008, 7.414, 7.663], [8.808, 6.131, 6.139], [6.715, 4.896, 8.428], [2.352, 7.602, 7.709], [9.567, 0.35, 15.202], [8.712, 0.802, 5.488], [1.721, 10.37, 14.794], [2.51, 1.845, 7.798], [8.951, 0.863, 10.081], [3.644, 0.066, 13.058], [1.9, 7.731, 12.053], [9.263, 1.204, 24.208], [3.811, 6.472, 20.218], [7.851, 1.334, 15.174], [2.951, 7.944, 16.744], [10.266, 10.032, 18.571], [9.232, 2.954, 22.253], [10.413, 4.695, 20.562], [6.369, 0.837, 13.846], [1.578, 8.19, 24.281], [5.097, 8.215, 20.634], [7.834, 8.061, 20.316], [2.374, -0.386, 18.507], [5.387, 4.692, 22.738], [9.266, 8.196, 24.217], [9.23, 9.943, 22.261], [2.615, 4.819, 20.036], [6.507, 2.945, 22.441], [4.017, 1.196, 24.22], [9.235, 6.454, 22.252], [5.097, 1.246, 20.538], [1.262, 6.448, 22.452], [3.728, 2.857, 20.126], [5.908, 8.289, 16.874], [4.992, 2.899, 18.517], [4.018, 8.187, 24.208], [7.976, 6.445, 23.834], [2.621, 8.004, 19.909], [10.642, 4.7, 22.739], [7.89, 4.846, 20.257], [0.972, 1.368, 16.801], [7.971, 2.95, 23.834], [3.983, 6.425, 22.26], [6.323, 8.276, 18.977], [3.639, 9.966, 20.084], [10.643, 8.195, 22.751], [3.977, 9.949, 22.263], [3.978, 2.936, 22.254], [4.016, 4.683, 24.214], [10.643, 1.197, 22.746], [1.576, 1.198, 24.276], [1.573, 4.698, 24.272], [7.974, 9.947, 23.842], [6.466, 1.118, 18.797], [7.436, 6.433, 18.163], [1.255, 2.947, 22.455], [2.727, 9.943, 23.851], [6.827, 8.193, 24.265], [1.256, 9.945, 22.468], [9.107, 6.51, 20.127], [6.351, 4.624, 18.91], [6.822, 4.696, 24.263], [8.3, 6.497, 15.415], [9.263, 4.704, 24.205], [6.58, 6.358, 16.341], [8.892, 2.911, 20.177], [7.486, 2.964, 18.699], [10.347, 1.17, 20.6], [2.726, 6.439, 23.845], [9.014, 9.916, 20.131], [0.443, 7.393, 15.768], [5.386, 1.197, 22.744], [10.375, 8.232, 20.573], [6.824, 1.202, 24.267], [5.816, 4.619, 16.755], [7.563, 9.865, 18.642], [5.394, 8.191, 22.741], [1.084, 1.15, 18.82], [6.502, 9.946, 22.457], [5.053, 9.955, 18.687], [2.727, 2.943, 23.842], [6.508, 6.442, 22.443], [5.014, 6.448, 18.662], [1.855, 9.744, 11.192], [2.539, 1.239, 20.401], [7.833, 1.151, 20.354], [2.463, 2.851, 18.382], [10.236, 2.868, 18.682], [3.913, 3.391, 16.678], [8.674, 3.132, 15.097], [3.58, 1.828, 15.036], [4.714, 7.015, 15.208], [10.407, 6.501, 18.559], [5.597, 10.018, 12.667], [9.44, 7.713, 13.491], [0.982, 4.572, 18.694], [2.496, 5.156, 16.819], [8.316, 9.683, 12.051], [0.787, 2.265, 14.341], [2.377, 6.437, 15.319], [5.129, 4.602, 20.58], [1.073, 8.375, 18.452], [8.76, 1.697, 12.685], [9.75, 3.558, 13.482], [2.862, 3.305, 13.234], [5.984, 5.105, 11.482]]}, "run_times": ["melt and quench of 2 cells with the learned potential PET-MAD, 64 runs (167 atoms): 2,198 to 5,566 s each on 4 vCPUs (AMD EPYC, Intel Xeon).", "r²SCAN relaxation, 126 runs (167 atoms): 464 to 2,508 s each on 16 vCPUs (AMD EPYC, Intel Xeon).", "HSE06 single point, 4 runs (167 atoms): 649 to 1,400 s each on 16 vCPUs (AMD EPYC, Intel Xeon)."]}